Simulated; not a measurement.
{"formula": "TeO2", "space_group": "P4_12_12", "property": "shifts of the vibrations at Γ with pressure", "method": {"name": "harmonic modes at Γ, from force constants by perturbation theory in r²SCAN, in cells with 2% less and more volume, with the shape and atoms relaxed", "program": "The DFT code, with our own scripts for the modes and their slopes", "known_error": "In our tests on 14 insulators without moments, half of 62 measured slopes, all under 10 cm⁻¹ per GPa, were met within 0.4, and nine in ten within 1.1."}, "notes": ["A Grüneisen parameter is −d ln ν/d ln V, and a slope is that times the frequency over the bulk modulus, both at zero pressure and 0 K.", "In our tests, two codes' Grüneisen parameters differed by up to 0.15 for lines above 170 cm⁻¹, and mostly by up to 0.4 for those from 90 to 150, and none under 90 was compared. For a line near 90 cm⁻¹ that pressure softens fast, they were −5.9 and −4.4.", "Polar modes are taken at their transverse frequencies.", "The values leave out spin–orbit coupling.", "The remaining notes are on the crystal's structure and ground state.", "The gap in r²SCAN is typically 20 to 30% too narrow, by our tests."], "structure": {"cell": {"a": 4.845, "c": 7.704}, "sites": [["Te", "4a", 0.0299, 0.0299, 0], ["O", "8b", 0.1389, 0.262, 0.184]], "relaxed_in": "r²SCAN", "starting_structure": "a calculated one from the Materials Project"}, "values": {"highest_mode_slope_cm-1_per_GPa": -0.6, "highest_mode_gruneisen_parameter": -0.03, "least_gruneisen_parameter_of_modes_from_50_cm-1": -0.11, "modes": [{"frequency_cm-1": 56, "symmetry": "B1", "allowed_in": "Raman", "gruneisen_parameter": 1.5, "slope_cm-1_per_GPa": 2.1, "kinetic_energy_and_motion": "Te 53%, O 47%"}, {"frequency_cm-1": 79, "symmetry": "A2", "allowed_in": "infrared", "gruneisen_parameter": 1.8, "slope_cm-1_per_GPa": 3.5, "kinetic_energy_and_motion": "Te 78%, O 22%"}, {"frequency_cm-1": 116, "symmetry": "E", "allowed_in": "Raman and infrared", "gruneisen_parameter": 1.3, "slope_cm-1_per_GPa": 3.6, "kinetic_energy_and_motion": "O 66%, Te 34%"}, {"frequency_cm-1": 129, "symmetry": "B1", "allowed_in": "Raman", "gruneisen_parameter": 0.6, "slope_cm-1_per_GPa": 2.0, "kinetic_energy_and_motion": "Te 72%, O 28%"}, {"frequency_cm-1": 148, "symmetry": "A1", "allowed_in": "Raman", "gruneisen_parameter": 0.8, "slope_cm-1_per_GPa": 2.9, "kinetic_energy_and_motion": "Te 72%, O 28%"}, {"frequency_cm-1": 155, "symmetry": "B2", "allowed_in": "Raman", "gruneisen_parameter": 0.2, "slope_cm-1_per_GPa": 0.7, "kinetic_energy_and_motion": "Te 94%"}, {"frequency_cm-1": 173, "symmetry": "E", "allowed_in": "Raman and infrared", "gruneisen_parameter": 0.69, "slope_cm-1_per_GPa": 3.0, "kinetic_energy_and_motion": "Te 62%, O 38%"}, {"frequency_cm-1": 178, "symmetry": "B1", "allowed_in": "Raman", "gruneisen_parameter": 0.36, "slope_cm-1_per_GPa": 1.6, "kinetic_energy_and_motion": "Te 61%, O 39%"}, {"frequency_cm-1": 212, "symmetry": "E", "allowed_in": "Raman and infrared", "gruneisen_parameter": 0.82, "slope_cm-1_per_GPa": 4.4, "kinetic_energy_and_motion": "Te 72%, O 28%"}, {"frequency_cm-1": 213, "symmetry": "B1", "allowed_in": "Raman", "gruneisen_parameter": 1.2, "slope_cm-1_per_GPa": 6.4, "kinetic_energy_and_motion": "O 97%"}, {"frequency_cm-1": 229, "symmetry": "A1", "allowed_in": "Raman", "gruneisen_parameter": 0.75, "slope_cm-1_per_GPa": 4.3, "kinetic_energy_and_motion": "O 78%, Te 22%"}, {"frequency_cm-1": 260, "symmetry": "A2", "allowed_in": "infrared", "gruneisen_parameter": 1.08, "slope_cm-1_per_GPa": 7.0, "kinetic_energy_and_motion": "O 80%, Te 20%; stretches Te–O"}, {"frequency_cm-1": 285, "symmetry": "B2", "allowed_in": "Raman", "gruneisen_parameter": 0.59, "slope_cm-1_per_GPa": 4.2, "kinetic_energy_and_motion": "O 100%"}, {"frequency_cm-1": 295, "symmetry": "E", "allowed_in": "Raman and infrared", "gruneisen_parameter": 0.34, "slope_cm-1_per_GPa": 2.5, "kinetic_energy_and_motion": "O 88%"}, {"frequency_cm-1": 315, "symmetry": "A2", "allowed_in": "infrared", "gruneisen_parameter": 0.2, "slope_cm-1_per_GPa": 1.6, "kinetic_energy_and_motion": "O 90%"}, {"frequency_cm-1": 327, "symmetry": "E", "allowed_in": "Raman and infrared", "gruneisen_parameter": 0.8, "slope_cm-1_per_GPa": 6.5, "kinetic_energy_and_motion": "O 81%, Te 19%"}, {"frequency_cm-1": 331, "symmetry": "E", "allowed_in": "Raman and infrared", "gruneisen_parameter": 0.61, "slope_cm-1_per_GPa": 5.1, "kinetic_energy_and_motion": "O 95%"}, {"frequency_cm-1": 376, "symmetry": "A1", "allowed_in": "Raman", "gruneisen_parameter": 0.94, "slope_cm-1_per_GPa": 8.8, "kinetic_energy_and_motion": "O 100%"}, {"frequency_cm-1": 400, "symmetry": "B2", "allowed_in": "Raman", "gruneisen_parameter": 0.75, "slope_cm-1_per_GPa": 7.5, "kinetic_energy_and_motion": "O 99%"}, {"frequency_cm-1": 584, "symmetry": "A2", "allowed_in": "infrared", "gruneisen_parameter": -0.11, "slope_cm-1_per_GPa": -1.7, "kinetic_energy_and_motion": "O 88%; stretches Te–O"}, {"frequency_cm-1": 587, "symmetry": "B1", "allowed_in": "Raman", "gruneisen_parameter": -0.02, "slope_cm-1_per_GPa": -0.2, "kinetic_energy_and_motion": "O 89%; stretches Te–O"}, {"frequency_cm-1": 634, "symmetry": "E", "allowed_in": "Raman and infrared", "gruneisen_parameter": 0.09, "slope_cm-1_per_GPa": 1.4, "kinetic_energy_and_motion": "O 91%; stretches Te–O"}, {"frequency_cm-1": 642, "symmetry": "A1", "allowed_in": "Raman", "gruneisen_parameter": -0.03, "slope_cm-1_per_GPa": -0.5, "kinetic_energy_and_motion": "O 94%; stretches Te–O"}, {"frequency_cm-1": 761, "symmetry": "E", "allowed_in": "Raman and infrared", "gruneisen_parameter": -0.01, "slope_cm-1_per_GPa": -0.2, "kinetic_energy_and_motion": "O 92%; stretches Te–O"}, {"frequency_cm-1": 780, "symmetry": "B2", "allowed_in": "Raman", "gruneisen_parameter": -0.03, "slope_cm-1_per_GPa": -0.6, "kinetic_energy_and_motion": "O 95%; stretches Te–O"}], "bulk_modulus_GPa": 40, "percent_change_of_axes_for_1_percent_of_volume": {"a": 0.35, "c": 0.3}}, "measured": ["The measured highest Raman-active phonon that isn't an LO mode is 786 cm⁻¹, at 85 K, by Raman scattering, on a single crystal (quoted by Ceriotti et al., arXiv:0803.4056, 2008).", "A measured frequency includes anharmonicity, which a harmonic one leaves out, and a mode that the measurement doesn't see can lie higher.", "Measured: bulk modulus 45 GPa (paratellurite, 298 K, adiabatic).", "Measured: bulk modulus 48.7 GPa (single crystal, resonant ultrasound down to 10 K).", "Measured: bulk modulus 44.4 GPa (tetragonal)."], "ground_state": {"method": "r²SCAN", "program": "dft", "energy_above_hull_meV_per_atom": 0, "magnetic_order": "none"}, "notes_on_the_results": {"notes": ["A separate calculation of its harmonic spectrum, by frozen waves, found no imaginary mode at its own wavevectors.", "The remaining notes are on the crystal's structure and ground state.", "The crystal's relaxation began in space group P2_12_12_1 with 12 atoms in the primitive cell, and ended within 0.03 Å of the higher symmetry of space group P4_12_12."]}, "run_times": {"this_property": ["r²SCAN relaxation in a fixed cell, 8 runs (12 atoms, 216 k-points): from 9 s (1 step) to 22 s (5 steps) on 16 vCPUs (AMD EPYC), summing to 2.1 min.", "r²SCAN DFPT Γ-point phonons with their ground state, 3 runs (12 atoms, 75 k-points): 22 to 23 s each on 16 vCPUs (AMD EPYC), summing to 68 s.", "Together these used 53 vCPU-minutes."]}}